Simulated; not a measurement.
{"formula": "SrCaCdAs2", "space_group": "Cmc2_1", "property": "refractive index and optical absorption", "method": {"name": "r²SCAN+rVV10 by independent particles, moved to HSE06's gap, without excitons, local fields, phonons or spin–orbit coupling", "program": "dft", "known_error": "In our tests on 54 crystals with direct gaps over 1.2 eV, it missed the refractive index measured below the gap by 3% on average, while Abbe numbers were about a quarter too high, and absorption near the edge was often only half the measured."}, "notes": ["The onsets share the error of HSE06's gap. In our tests on 150 semiconductors to which it gave 1 to 4 eV, HSE06 missed the measured gap by 0.3 eV on average, and was up to about 1 eV too narrow in ionic ones.", "The remaining notes are on the crystal's structure and ground state.", "The gap in r²SCAN+rVV10 is typically 20 to 30% too narrow, by our tests."], "caution": "Some of these results are doubtful; see the notes after them.", "values": {"refractive_index_at_long_wavelengths": 3.03, "electronic_permittivity": 9.17, "refractive_index_at_589_nm": 3.63, "refractive_index_at_589_nm_by_polarisation": {"along a": 3.68, "along b": 3.74, "along c": 3.46}, "birefringence_at_long_wavelengths": 0.075, "birefringence_at_589_nm": 0.28, "abbe_number": null, "onset_of_direct_absorption_at_1_per_μm_eV": 1.52, "onset_above_band_gap_eV": 0.13, "onset_of_direct_absorption_at_10_per_μm_eV": 2.33, "direct_absorption_at_589_nm_per_μm": 4.7, "efficiency_of_an_ideal_solar_cell_0.5_μm_thick_by_direct_absorption_percent": 28.5}, "structure": {"cell": {"a": 4.375, "b": 17.137, "c": 7.018}, "sites": [["Sr", "4a", 0, 0.1983, 0], ["Ca", "4a", 0, 0.0275, 0.317], ["Cd", "4a", 0, 0.4022, 0.1484], ["As", "4a", 0, 0.1736, 0.5344], ["As", "4a", 0, 0.4402, 0.5297]], "relaxed_in": "r²SCAN+rVV10", "starting_structure": "a calculated one, made by putting other elements into a structure from the Materials Project or the Crystallography Open Database and relaxing it with the learned potential PET-OMat"}, "ground_state": {"method": "r²SCAN+rVV10", "program": "dft", "energy_above_hull_meV_per_atom": 0, "magnetic_order": "none"}, "notes_on_the_results": {"notes": ["Every transition is moved up by 0.23 eV, which makes the least direct gap 1.38 eV, as in HSE06. That is also its band gap.", "The transition across r²SCAN+rVV10's least direct gap, at Γ, is allowed: its Kane energy 2|p|²/m is 4.28 eV, as a mean over polarisations (3.9 along a, 0.00 along b and 9.0 along c). That is summed over the 2 transitions within about 0.03 eV of the lowest.", "Some polarisation reaches 1 per μm at 1.42 eV, and at 1.90 eV all of them do, a spread of 0.48 eV. By axis, it is first reached at 1.90 eV along a, 1.70 eV along b and 1.42 eV along c.", "Up to 8 eV, the mean ε₂, smoothed by 0.1 eV, has a peak of 15 at 3.3 eV.", "Light of 589 nm lies above the direct gap, so the index there is the real part of a complex one, which we haven't tested and which can change fast with the wavelength. The mean index rises by 0.3793 from 656 to 486 nm, for an Abbe number of 6.9, which doesn't count, since the crystal absorbs at or near those wavelengths.", "Sunlight (AM1.5G) offers 33.5 mA/cm² above the band gap of 1.38 eV, of which a film 500 nm thick on a mirror, with no reflection at its front, absorbs 28.5. With only the radiative loss of a perfect absorber with that gap, a film's efficiency would be 28.5%.", "Spin–orbit coupling, which is left out, narrows the band gap by 0.07 eV, and may move the onsets by as much."]}, "run_times": {"this_property": ["HSE06 single point with band energies (10 atoms, 72 k-points, bands at 2 k-points): 70 s on 16 vCPUs (Intel Xeon).", "r²SCAN+rVV10 single point with independent-particle optics (10 atoms, 60 k-points, 30-point k-mesh for the optics, 138 bands, k·p interpolation between the k-points): 2.0 min on 4 vCPUs (Intel Xeon).", "r²SCAN+rVV10 single point with independent-particle optics (10 atoms, 60 k-points, 1 k-point for the optics, 36 empty bands): 69 s on 4 vCPUs (Intel Xeon).", "Together these used 31 vCPU-minutes."]}}